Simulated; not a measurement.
{"film": "amorphous In–Ga–Zn oxide (In:Ga:Zn = 10:1:1)", "defect": "an oxygen vacancy", "method": "Plane-wave PAW DFT in VASP 6.6.1, with the potentials In_d, Ga_d_GW, Zn, O and H, at 450 eV, in a periodic amorphous cell of about 72 metal atoms, made self-consistent at the one k-point (¼, ¼, ¼). Each run begins with a rough one in PBEsol, which in a charged cell gives a BRMIX warning, as it starts from neutral atoms. Every run is a single point at a structure that r²SCAN relaxed in our DFT code, in a cell that a learned potential had quenched. A defect's structure is a minimum from a search about one site. It needn't be the lowest there, nor its charge the stable one. The cell has one defect for about 100 O, and a uniform background cancels any charge. Its O are matched to the perfect film's by the least movement, which also names any vacant site, and a distance from the defect is from the nearest of that site and its H. The O K edge is the absorption of X-rays by one O's 1s electron, in the dipole approximation, as the mean of three polarisations. The cell is made self-consistent, without spin, with a whole 1s electron or half of one taken from that O and from the cell, in the meta-GGA r²SCAN or LAK. With that density held, the empty levels are found at four special k-points. A line's energy is its level, plus the cost in total energy of the whole hole in the same functional, plus one constant for each method, which puts crystalline ZnO's highest peak at 537.6 eV, the median of seven published spectra, which span 1.1 eV. Lines are Gaussians, 1 eV wide at half height, and there are no vibrations or excitations of a second electron. Everything is for 528 to 548 eV. The edge is where the cross-section first reaches 0.25 Mb, the mean energy is weighted by it, and a peak is a maximum that stands out by 3% of the highest. An initial-state shift is the depth of r²SCAN's 1s level with no hole, less the mean in the perfect cell. For that, the levels of the half of the atoms that lie furthest from the defect are aligned with the perfect cell's. The O is the hydroxyl's, or at a vacancy the one within 4 Å whose level the vacancy changes most, up or down. It's compared with the O at the same site of the perfect film. A film's spectrum would be the mean over all its O. In, Ga and Zn count as bonded to O within 2.65, 2.35 and 2.5 Å, and to H within 2.45, 2.2 and 2.25, and H to O within 1.3.", "film's_making": "The film is modelled by 7 cubic, periodic and stoichiometric cells of 177 atoms, with no surface and no hydrogen of their own. A learned potential cooled each from a melt, at 30 K/ps from 1,900 to 700 K, at no pressure. Most compositions were cooled more slowly, but those like this one then tend to crystallise. 1 more of this film's cells was dropped for beginning to crystallise. r²SCAN relaxed the cells to zero pressure, though a cube keeps a shear stress of about 1 GPa, and aged them: it put a vacancy (neutral, and +2) or a proton at each O, or a hydride beside each metal atom, relaxed, undid that and relaxed again, and kept any form that was over 0.04 eV lower with no O–O or metal–metal bond. A wider search can still find lower ones. A sputtered or ALD film isn't made so, and its structure may differ.", "known_errors": "At three sites in r²SCAN with a whole hole, a 3×3×3 mesh in place of the four k-points changed the cross-section by 1% on average, and moved the edge and peaks by at most 0.1 eV, though a faint peak can come or go. No larger cell was tried, and no second code has repeated a spectrum.", "lab_check": "Six measured peaks of crystalline β-Ga₂O₃, In₂O₃ and Mg(OH)₂ were compared with our nearest ones. On the scale that we had fixed beforehand, from the highest peaks of ZnO and MgO, r²SCAN's with a whole hole were 1.0 eV off on average, or 30% of the peaks' spacing, which misses our bar of 15%. That matched different peaks of MgO, so after seeing the spectra we set the scale here on ZnO alone. On it the miss is 0.5 eV (15%) with a whole hole in either functional, which is no fresh test. Half a hole does as well on the oxides, but gives no separate first peak in the hydroxide. The heights weren't checked, and we found no measured spectrum of a film like these or of a defect.", "series": "O K edges: oxygen vacancies in amorphous In–Ga–Zn oxide (In:Ga:Zn = 10:1:1)", "cell": {"name": "cell 5, site 167", "atoms_with_no_defect": "In60 Ga6 Zn6 O105", "side_Å": 13.35, "film's_density_g/cm³": 6.57}, "charge": "0", "metals_about_the_vacant_site_in_the_perfect_film": "In3Zn", "atoms_within_4_Å_of_the_defect_or_described_below,_by_their_numbers_in_this_cell,_xyz_in_Å": "the vacant site: 0.00 0.00 0.00; In 32: 0.29 -0.02 -2.03; In 6: -1.19 1.65 -0.27; Zn 69: 2.08 -0.22 1.56; O 172: -0.60 -2.55 0.07; O 121: -1.20 1.56 1.79; In 7: -1.38 -1.74 1.82; O 86: 2.52 -1.87 0.67; O 108: -2.93 0.80 -1.19; O 117: -3.02 -0.76 1.26; O 93: 0.61 3.25 -0.64; O 110: 1.90 -1.37 -2.43; O 106: 1.33 0.70 3.07; O 87: 3.13 1.18 0.83; O 145: 0.45 -2.09 2.73; Zn 70: 2.34 2.83 0.21; In 21: 1.09 -3.52 1.01; O 81: -1.06 -0.20 -3.70; In 11: 0.22 2.50 3.07", "about_this_form": ["In r²SCAN this form's highest filled level lies 0.3 to 0.7 eV under the conduction edge. "], "O": "atom 172", "is": "the most changed O within 4 Å", "neighbours_(and_how_many_O_each_metal_has)": "In at 2.07 Å (5 O), In at 2.08 Å (5 O), In at 2.17 Å (6 O)", "from_the_defect_Å": 2.62, "in_the_perfect_film": "In at 2.08 Å (5 O), In at 2.09 Å (5 O), In at 2.19 Å (5 O), In at 2.39 Å (6 O)", "moved_from_there_Å": 0.4, "initial-state_shift_in_r²SCAN_eV": -0.08, "of_which_the_change_from_the_perfect_film_eV": -0.72, "absorption_in_the_perfect_film": {"cross-section_in_Mb_at_every_0.5_eV_from_528_eV": {"r²SCAN, whole hole": "0.00 0.00 0.00 0.00 0.00 0.01 0.05 0.15 0.39 0.77 1.07 1.12 0.99 0.73 0.60 0.62 0.69 0.73 0.75 0.80 0.79 0.72 0.61 0.47 0.39 0.35 0.34 0.34 0.32 0.33 0.34 0.32 0.32 0.32 0.31 0.31 0.31 0.35 0.43 0.47 0.44", "r²SCAN, half a hole": "0.00 0.00 0.00 0.00 0.01 0.03 0.10 0.22 0.43 0.73 1.04 1.21 1.04 0.77 0.69 0.74 0.83 0.91 0.99 1.02 1.00 0.94 0.78 0.61 0.51 0.47 0.43 0.39 0.39 0.41 0.39 0.39 0.37 0.35 0.35 0.34 0.37 0.44 0.50 0.49 0.47", "LAK, whole hole": "0.00 0.00 0.00 0.00 0.00 0.02 0.06 0.17 0.42 0.78 1.03 1.08 0.96 0.71 0.60 0.62 0.68 0.71 0.72 0.76 0.76 0.69 0.58 0.45 0.37 0.34 0.33 0.33 0.32 0.32 0.33 0.31 0.31 0.31 0.30 0.31 0.32 0.36 0.43 0.46 0.43"}, "peaks_in_eV_(and_Mb)": {"r²SCAN, whole hole": "533.3 (1.13), 537.7 (0.81)", "r²SCAN, half a hole": "533.5 (1.21), 537.4 (1.02), 547.1 (0.51)", "LAK, whole hole": "533.4 (1.08), 537.7 (0.77), 547.4 (0.46)"}, "edge_eV": {"r²SCAN, whole hole": 531.75, "r²SCAN, half a hole": 531.59, "LAK, whole hole": 531.7}, "mean_energy_eV": {"r²SCAN, whole hole": 538.25, "r²SCAN, half a hole": 538.35, "LAK, whole hole": 538.25}}, "absorption_with_the_defect": {"cross-section_in_Mb_at_every_0.5_eV_from_528_eV": {"r²SCAN, whole hole": "0.00 0.00 0.00 0.00 0.03 0.09 0.21 0.41 0.63 0.90 1.05 0.89 0.64 0.55 0.51 0.49 0.51 0.57 0.66 0.72 0.76 0.78 0.76 0.70 0.55 0.44 0.39 0.36 0.34 0.33 0.30 0.28 0.29 0.30 0.28 0.28 0.33 0.40 0.41 0.40 0.39", "r²SCAN, half a hole": "0.00 0.00 0.01 0.03 0.07 0.13 0.25 0.40 0.62 0.95 1.18 1.00 0.72 0.60 0.57 0.57 0.61 0.71 0.79 0.83 0.86 0.92 1.00 0.91 0.75 0.60 0.51 0.46 0.43 0.40 0.36 0.34 0.34 0.32 0.31 0.34 0.40 0.43 0.44 0.43 0.41", "LAK, whole hole": "0.00 0.00 0.00 0.01 0.04 0.11 0.24 0.44 0.64 0.88 1.00 0.84 0.62 0.55 0.50 0.48 0.51 0.56 0.65 0.71 0.74 0.74 0.72 0.66 0.53 0.43 0.38 0.35 0.33 0.33 0.30 0.28 0.29 0.30 0.29 0.29 0.35 0.40 0.40 0.39 0.37"}, "peaks_in_eV_(and_Mb)": {"r²SCAN, whole hole": "533.0 (1.05), 538.4 (0.78)", "r²SCAN, half a hole": "533.0 (1.18), 539.0 (1.00)", "LAK, whole hole": "532.9 (1.00), 538.3 (0.75), 546.7 (0.41)"}, "edge_eV": {"r²SCAN, whole hole": 531.11, "r²SCAN, half a hole": 530.99, "LAK, whole hole": 531.04}, "mean_energy_eV": {"r²SCAN, whole hole": 538.17, "r²SCAN, half a hole": 538.24, "LAK, whole hole": 538.16}}, "change_from_the_perfect_film_eV": {"edge": {"r²SCAN, whole hole": -0.64, "r²SCAN, half a hole": -0.61, "LAK, whole hole": -0.66}, "mean energy": {"r²SCAN, whole hole": -0.09, "r²SCAN, half a hole": -0.11, "LAK, whole hole": -0.09}}, "run_times": ["r²SCAN ground state, with core levels and field gradients, in VASP, 2 runs (176 to 177 atoms): 831 to 877 s each on 16 vCPUs (AMD EPYC).", "r²SCAN single point with a core hole, and its absorption at that density, in VASP, 2 runs (176 to 177 atoms): 2,656 to 3,748 s each on 16 vCPUs (AMD EPYC, Intel Xeon).", "r²SCAN single point with half a core hole, and its absorption at that density, in VASP, 2 runs (176 to 177 atoms): 2,126 to 2,485 s each on 16 vCPUs (AMD EPYC).", "LAK single point with a core hole, and its absorption at that density, in VASP, 2 runs (176 to 177 atoms): 2,077 to 2,772 s each on 16 vCPUs (AMD EPYC).", "LAK ground state, with core levels and field gradients, in VASP, 2 runs (176 to 177 atoms): 601 to 804 s each on 16 vCPUs (AMD EPYC, Intel Xeon)."]}